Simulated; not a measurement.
{"formula": "Ti5NbSn2", "space_group": "P-4m2", "property": "relaxed structure and formation energy", "method": {"name": "r²SCAN", "program": "dft", "known_error": "On alloys and other crystals with few anions or none in our tests, it missed measured formation enthalpies by 0.05 eV per atom and volumes by 1.5% on average. Its competing phases and elements may have used any of our builds. Put on one zero, their energies agreed within 0.13 meV per atom in nine of ten, but about one magnetic run in fifty ended in another state."}, "notes": ["A learned potential took the relaxation's first steps, and DFT finished it. No distortion of lower symmetry was looked for, except any that an order of spins or orbitals brings, so the crystal may be unstable against one.", "The values with spin–orbit coupling rest on a further run, with no atom moved and the spins started along c. All the others leave it out.", "The hull is built from a list of measured and predicted phases of these elements, in the same method. Most of those were relaxed by a learned potential and then loosely by DFT, which in a few left the potential's cell as it was.", "In our tests the cohesive energies of 22 transition metals missed by 0.4 eV per atom on average, and a compound carries its elements' errors in proportion.", "The states at the Fermi level are averaged over about 0.1 eV.", "A label such as Ti1 counts that element's sites, in the structure's order.", "The formation energy is relative to ω-Ti (lower in r²SCAN than its usual form), bcc Nb and grey Sn.", "Our list of phases has no other structure of this formula, so none was compared.", "r²SCAN puts grey tin, the reference for Sn, about 0.1 eV per atom too far below white tin, the metal (against the real difference in Mehl et al., arXiv:2010.07168). So a metal's formation energy can be about 0.1 eV too high for each Sn atom, as our fit to measured intermetallics also finds, with a wide scatter. That changes its energy above the hull only where elemental Sn is a competing phase.", "r²SCAN can give a metal moments that are too large, or that the real one lacks, and can choose the wrong order."], "structure": {"cell": {"a": 5.3, "c": 5.195}, "sites": [["Ti", "1a", 0, 0, 0], ["Ti", "4k", 0.2511, 0.5, 0.2581], ["Nb", "1d", 0, 0, 0.5], ["Sn", "2g", 0, 0.5, 0.754]], "relaxed_in": "r²SCAN", "before_relaxation": {"source": "a calculated one from the Open Quantum Materials Database", "space_group": "P-4m2", "cell": {"a": 5.249, "c": 5.219}, "sites": [["Ti", "1a", 0, 0, 0], ["Ti", "4k", 0.251, 0.5, 0.2598], ["Nb", "1d", 0, 0, 0.5], ["Sn", "2g", 0, 0.5, 0.7586]]}}, "values": {"formation_energy_eV_per_atom": -0.322, "energy_above_hull_meV_per_atom": 29, "cohesive_energy_eV_per_atom": 4.87, "band_gap_eV": 0.0, "states_at_fermi_level_per_eV_per_atom": 0.92, "unenhanced_sommerfeld_coefficient_mJ_per_K2_per_mol_of_atoms": 2.18, "density_g_per_cm3": 6.48, "volume_Å3_per_atom": 18.24, "magnetic_order": "ferromagnetic", "kind_of_order_is_decided_in_this_method": true, "net_moment_μB_per_formula_unit": 4.55, "formation_energy_with_spin_orbit_eV_per_atom": -0.323, "band_gap_with_spin_orbit_eV": 0.0, "states_at_fermi_level_with_spin_orbit_per_eV_per_atom": 0.91, "dimensions_of_bonding": 3, "is_polar": false, "nearest_neighbours_Å": {"Ti–Nb": 2.6, "Ti–Ti": 2.64, "Ti–Sn": 2.9}, "neighbours": {"Ti1": "2 Nb at 2.60 Å (180° apart), 4 Sn at 2.94 Å and 8 Ti at 3.25 Å", "Ti2": "8 Ti (2 at 2.64 to 2.66 and 6 at 3.13 to 3.27 Å), 4 Sn (1 at 2.90, 1 at 2.94 and 2 at 2.96 Å) and 2 Nb at 3.22 Å", "Nb": "10 Ti (2 at 2.60 and 8 at 3.22 Å, the nearest two 180° apart) and 4 Sn at 2.96 Å", "Sn": "10 Ti (2 at 2.90, 4 at 2.94 and 4 at 2.96 Å) and 2 Nb at 2.96 Å [icosahedron]"}, "lowest_mixture_of_other_formulas": [{"formula": "Ti2NbSn", "space_group": "Cmcm", "share_of_atoms": 0.5, "formation_energy_eV_per_atom": -0.358, "structure_is_from": "OQMD"}, {"formula": "Ti3Sn", "space_group": "Pm-3n", "share_of_atoms": 0.5, "formation_energy_eV_per_atom": -0.344, "structure_is_by_analogy": true}], "energy_above_that_mixture_meV_per_atom": 29}, "notes_on_the_results": {"notes": ["The relaxed crystal is itself among the listed phases, one from OQMD."]}, "run_times": {"relaxation_and_ground_state": ["The learned potential PET-MAD, first guess at the structure, which DFT may not use (8 atoms): 16 s on 4 vCPUs (AMD EPYC).", "r²SCAN single point, 9 runs (8 atoms): from 8 s (320 k-points, light settings) to 55 s (600 k-points, spin-polarised) on 4 vCPUs, summing to 4.1 min.", "r²SCAN single point, 13 runs (spin-polarised): from 16 s (16 atoms, 196 k-points, light settings) to 49 s (16 atoms, 192 k-points, light settings) on 16 vCPUs, summing to 5.5 min.", "r²SCAN relaxation, 4 runs (spin-polarised, 5 steps): from 13 s (8 atoms, 250 k-points) to 39 s (16 atoms, 5×5×5 k-mesh) on 16 vCPUs (AMD EPYC), summing to 2.1 min.", "r²SCAN single point with band energies (8 atoms, 600 k-points, bands at 157 k-points, spin-polarised): 21 s on 16 vCPUs (AMD EPYC).", "r²SCAN single point with density of states (8 atoms, 128 k-points, 1,024-point k-mesh for the density of states, spin-polarised): 13 s on 16 vCPUs (AMD EPYC).", "r²SCAN+SOC single point with density of states (8 atoms, 128 k-points, 1,024-point k-mesh for the density of states): 31 s on 16 vCPUs (AMD EPYC).", "Together these used 2.6 vCPU-hours."]}}